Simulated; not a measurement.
{"material": "amorphous P₀.₈Hf₀.₂O₂.₄ on GaN", "family": "amorphous insulators on GaN and silicon carbide", "design": {"channel": "GaN", "host": "P", "guest": "Hf", "share": 0.2, "nitrogen": 0}, "what": "one cell of amorphous P₀.₈Hf₀.₂O₂.₄", "formula": "Hf6O72P24", "method": "Quenched from the melt with the learned potential PET-MAD, which also gave the vibrations, and relaxed with its cell in r²SCAN (our DFT code). The gap with vibrations is from one snapshot, so its difference from the gap at rest is noisy. A gap is at Γ. It passes over one filled level for every 20 anions, and up to as many empty ones that are spread over fewer than ten atoms. The optical permittivity is from r²SCAN in VASP.", "check_against_measurements": {"summary": "Barriers for holes were compared with 18 photoemission values from three groups, mostly of simple oxides on GaN. A change of insulator within one group's values was 0.63 eV off, against 1.03 eV for predicting no change, but among the metal oxides alone it was hardly better than predicting no change. Barriers for electrons failed the same check (1.6 eV off, no better than no change), and oxynitrides, the interface's own dipole and the other properties are unchecked.", "properties": {"barrier for holes": {"bar": "missed, with an error in a change of 0.63 eV, where 0.5 was allowed and predicting no change gives 1.03", "least_change_taken_as_resolved": "0.65 eV"}}, "failed": {"barrier for electrons": "an error in a change of 1.63 eV, against a bar of 0.50 and 1.60 for predicting no change"}}, "known_limit": "Against 12 measured cases on GaN and SiC, ten of this method's conduction edges were within about 0.8 eV, as often high as low. MgO's was about 3 eV too low, and that of an oxide of Al and Ti 1.5 eV too high. So a change in the barrier for electrons between insulators was no better than predicting none.", "caveats": ["By our own rule, a cell is partly crystallised if its cations' strongest Bragg peak is over half a perfect crystal's. Glassy ones have 0.15 to 0.4 of it, and some lie between.", "The hybrid's gaps of these glasses can miss those of real films by about 2 eV either way. Silica's is 9.9 eV against a measured 8.9 (Afanas'ev and Stesmans, 2000), and MgO's barriers on GaN are 2.3 eV for holes and 0.1 for electrons, against a measured 1.2 and 2.8 (Supardan and colleagues, 2019)."], "quench_ps": 14.1, "partly_crystallised": false, "density_g_cm3": 2.893, "optical_permittivity_zz": 2.226, "gap_ev": {"r2scan": 5.409, "hse06": 6.562, "dielectric_dependent_pbe0": 9.41, "dielectric_dependent_pbe0_with_vibrations": 9.094}, "cations": {"Hf": {"anions_around": 6.333, "median_bond_angstrom": 2.111}, "P": {"anions_around": 4.0, "median_bond_angstrom": 1.546}}, "largest_force_left_ev_angstrom": 0.068, "structure_from_learned_potential": {"lattice_angstrom": [[12.159, 0.0, 0.0], [0.0, 12.159, 0.0], [0.0, 0.0, 12.159]], "sites_fractional": [["O", 0.7145, 0.6709, 0.9597], ["P", 0.8963, 0.1353, 0.4295], ["P", 0.7751, 0.7763, 0.9294], ["P", 0.0045, 0.7569, 0.0141], ["O", 0.11, 0.5061, 0.016], ["O", 0.1408, 0.6249, 0.7278], ["O", 0.0964, 0.8292, 0.4549], ["P", 0.0246, 0.7936, 0.3516], ["Hf", 0.1374, 0.7868, 0.7693], ["O", 0.2677, 0.5392, 0.8695], ["O", 0.3802, 0.3448, 0.1372], ["O", 0.9223, 0.0291, 0.489], ["P", 0.2055, 0.1827, 0.6778], ["P", 0.1826, 0.4611, 0.9293], ["O", 0.8232, 0.77, 0.8089], ["O", 0.1934, 0.1662, 0.4288], ["O", 0.0793, 0.7032, 0.2914], ["O", 0.6146, 0.8966, 0.6508], ["P", 0.0958, 0.4876, 0.3994], ["O", 0.6894, 0.8648, 0.9418], ["P", 0.2629, 0.3206, 0.0984], ["Hf", 0.329, 0.0969, 0.5102], ["O", 0.9085, 0.7775, 0.4028], ["O", 0.2076, 0.8215, 0.6226], ["O", 0.5016, 0.2174, 0.0219], ["O", 0.8568, 0.1015, 0.3168], ["O", 0.1033, 0.2439, 0.5988], ["O", 0.2503, 0.1939, 0.0774], ["O", 0.2086, 0.0637, 0.6316], ["P", 0.6013, 0.8827, 0.2439], ["O", 0.7146, 0.0707, 0.6342], ["O", 0.2949, 0.7685, 0.8291], ["P", 0.5074, 0.287, 0.1193], ["O", 0.0652, 0.8648, 0.0511], ["O", 0.0432, 0.724, 0.9015], ["O", 0.5005, 0.407, 0.6087], ["O", 0.6451, 0.2589, 0.6097], ["P", 0.1025, 0.9736, 0.9779], ["O", 0.4923, 0.5784, 0.4796], ["O", 0.466, 0.7984, 0.548], ["O", 0.3991, 0.0678, 0.3548], ["O", 0.433, 0.8855, 0.7367], ["P", 0.8841, 0.8741, 0.7498], ["O", 0.0296, 0.0658, 0.9965], ["O", 0.4322, 0.588, 0.2742], ["O", 0.5854, 0.3697, 0.1559], ["Hf", 0.5605, 0.7496, 0.9918], ["O", 0.1361, 0.3586, 0.4232], ["O", 0.0105, 0.6712, 0.1007], ["Hf", 0.1165, 0.5574, 0.1895], ["O", 0.1226, 0.4351, 0.8172], ["O", 0.4978, 0.7098, 0.8348], ["P", 0.571, 0.5041, 0.5401], ["O", 0.31, 0.2272, 0.6185], ["O", 0.7256, 0.8977, 0.2532], ["O", 0.1794, 0.3748, 0.1681], ["O", 0.0156, 0.4778, 0.2987], ["O", 0.878, 0.9731, 0.8159], ["O", 0.4558, 0.6545, 0.0774], ["P", 0.1118, 0.247, 0.4724], ["O", 0.7949, 0.1964, 0.4878], ["O", 0.1322, 0.9264, 0.8662], ["O", 0.7159, 0.941, 0.4711], ["O", 0.9895, 0.2223, 0.4277], ["O", 0.6059, 0.3975, 0.4564], ["P", 0.5491, 0.311, 0.5356], ["P", 0.4854, 0.8945, 0.6201], ["P", 0.7154, 0.9496, 0.593], ["O", 0.2523, 0.3615, 0.9734], ["O", 0.0565, 0.5352, 0.5021], ["O", 0.2714, 0.9392, 0.466], ["Hf", 0.8505, 0.9293, 0.3547], ["O", 0.6627, 0.5501, 0.6009], ["O", 0.2241, 0.9955, 0.0326], ["P", 0.4127, 0.8027, 0.8373], ["O", 0.4788, 0.2242, 0.49], ["P", 0.7575, 0.1952, 0.6136], ["O", 0.493, 0.2003, 0.2313], ["O", 0.1778, 0.0664, 0.2287], ["P", 0.2047, 0.5202, 0.7466], ["O", 0.1809, 0.2055, 0.7922], ["O", 0.1986, 0.5306, 0.3387], ["P", 0.2184, 0.8325, 0.4992], ["O", 0.0004, 0.9006, 0.2856], ["O", 0.9889, 0.8281, 0.7031], ["O", 0.3679, 0.7667, 0.2367], ["O", 0.8115, 0.8819, 0.6378], ["O", 0.8776, 0.7958, 0.0067], ["O", 0.4593, 0.008, 0.5804], ["P", 0.4528, 0.0831, 0.2471], ["O", 0.3751, 0.0475, 0.1498], ["O", 0.837, 0.2307, 0.6935], ["O", 0.4428, 0.8643, 0.9425], ["P", 0.3796, 0.6541, 0.179], ["P", 0.2461, 0.0745, 0.1319], ["Hf", 0.4308, 0.7111, 0.3902], ["O", 0.2789, 0.7345, 0.4491], ["O", 0.5562, 0.0063, 0.2372], ["O", 0.2714, 0.4705, 0.6616], ["O", 0.5539, 0.8229, 0.3422], ["O", 0.576, 0.8303, 0.1359], ["O", 0.2682, 0.61, 0.1411]]}, "structure_after_r2scan": {"lattice_angstrom": [[12.184, 0.564, 0.301], [0.564, 11.84, -0.337], [0.301, -0.337, 11.845]], "sites_fractional": [["O", 0.7294, 0.6402, 0.9343], ["P", 0.9038, 0.145, 0.4627], ["P", 0.779, 0.751, 0.9133], ["P", 0.9991, 0.7435, 0.0113], ["O", 0.1761, 0.5356, 0.9989], ["O", 0.1924, 0.6274, 0.714], ["O", 0.1121, 0.8542, 0.4541], ["P", 0.0448, 0.8193, 0.3482], ["Hf", 0.149, 0.7901, 0.7707], ["O", 0.3131, 0.4895, 0.8231], ["O", 0.3556, 0.3187, 0.1252], ["O", 0.9249, 0.028, 0.505], ["P", 0.161, 0.1804, 0.6875], ["P", 0.2157, 0.4552, 0.9036], ["O", 0.8399, 0.7452, 0.793], ["O", 0.2088, 0.2358, 0.4415], ["O", 0.1137, 0.7304, 0.2759], ["O", 0.6152, 0.923, 0.6654], ["P", 0.08, 0.5264, 0.4077], ["O", 0.6842, 0.8417, 0.9291], ["P", 0.2428, 0.3057, 0.0786], ["Hf", 0.3149, 0.1123, 0.5148], ["O", 0.9292, 0.7975, 0.3978], ["O", 0.216, 0.8495, 0.6292], ["O", 0.4668, 0.1771, 0.9839], ["O", 0.8435, 0.1287, 0.3545], ["O", 0.0838, 0.2819, 0.6193], ["O", 0.2213, 0.1781, 0.0659], ["O", 0.1642, 0.0801, 0.5967], ["P", 0.6187, 0.8652, 0.2393], ["O", 0.7364, 0.0799, 0.6631], ["O", 0.302, 0.7815, 0.8396], ["P", 0.4849, 0.2556, 0.0791], ["O", 0.0367, 0.8586, 0.0596], ["O", 0.0533, 0.7143, 0.8955], ["O", 0.5272, 0.4119, 0.6116], ["O", 0.6275, 0.2145, 0.555], ["P", 0.078, 0.9704, 0.002], ["O", 0.5203, 0.5875, 0.4919], ["O", 0.4807, 0.8117, 0.5608], ["O", 0.4079, 0.0792, 0.3528], ["O", 0.4387, 0.9006, 0.7599], ["P", 0.8899, 0.8587, 0.7479], ["O", 0.0051, 0.0713, 0.0345], ["O", 0.4626, 0.5788, 0.2842], ["O", 0.5588, 0.3438, 0.0922], ["Hf", 0.5715, 0.7194, 0.9869], ["O", 0.0561, 0.399, 0.451], ["O", 0.011, 0.6578, 0.098], ["Hf", 0.1345, 0.5635, 0.1897], ["O", 0.1388, 0.4466, 0.8002], ["O", 0.5054, 0.7027, 0.8246], ["P", 0.5952, 0.485, 0.5165], ["O", 0.2807, 0.2102, 0.6675], ["O", 0.7324, 0.907, 0.2526], ["O", 0.1548, 0.3798, 0.1448], ["O", 0.0069, 0.5363, 0.3039], ["O", 0.8715, 0.9533, 0.8319], ["O", 0.4744, 0.6284, 0.0768], ["P", 0.0976, 0.2842, 0.4893], ["O", 0.8312, 0.2254, 0.5554], ["O", 0.1145, 0.9291, 0.8815], ["O", 0.7178, 0.9586, 0.4814], ["O", 0.007, 0.2075, 0.4392], ["O", 0.5761, 0.3745, 0.4259], ["P", 0.5298, 0.3055, 0.5249], ["P", 0.4877, 0.9137, 0.6376], ["P", 0.7211, 0.9606, 0.6069], ["O", 0.2476, 0.334, 0.9475], ["O", 0.0582, 0.6063, 0.5061], ["O", 0.2907, 0.9441, 0.46], ["Hf", 0.8514, 0.9493, 0.3551], ["O", 0.71, 0.4933, 0.5385], ["O", 0.1967, 0.9745, 0.063], ["P", 0.4199, 0.8053, 0.8485], ["O", 0.4331, 0.2445, 0.5069], ["P", 0.727, 0.2125, 0.638], ["O", 0.4957, 0.1789, 0.1967], ["O", 0.1721, 0.0953, 0.2558], ["P", 0.2296, 0.5028, 0.714], ["O", 0.1106, 0.1776, 0.8005], ["O", 0.1945, 0.5131, 0.3448], ["P", 0.2305, 0.8466, 0.5011], ["O", 0.0111, 0.9292, 0.2879], ["O", 0.0016, 0.8181, 0.6944], ["O", 0.3919, 0.7633, 0.2426], ["O", 0.8145, 0.8752, 0.6395], ["O", 0.8694, 0.7717, 0.0009], ["O", 0.4447, 0.0266, 0.5999], ["P", 0.4478, 0.071, 0.2327], ["O", 0.3579, 0.0385, 0.1487], ["O", 0.7155, 0.288, 0.7374], ["O", 0.4484, 0.8515, 0.9652], ["P", 0.4034, 0.6402, 0.1893], ["P", 0.2277, 0.0724, 0.1454], ["Hf", 0.454, 0.7175, 0.3999], ["O", 0.2955, 0.7349, 0.4574], ["O", 0.5422, 0.9736, 0.2064], ["O", 0.2661, 0.4391, 0.6093], ["O", 0.5741, 0.8213, 0.3482], ["O", 0.6202, 0.7811, 0.1399], ["O", 0.2934, 0.5981, 0.164]]}, "run_times": ["r²SCAN and HSE06 on the channel's crystal in our DFT code (4 atoms): 11 s on 16 vCPUs (Intel Xeon).", "melt, quench and vibrations of the glass with PET-MAD, 6 runs (102 atoms): 901 to 1,815 s each on 4 vCPUs (AMD EPYC, Intel Xeon).", "r²SCAN relaxation of the glass in our DFT code, 6 runs (102 atoms): 179 to 1,545 s each on 16 vCPUs (AMD EPYC, Intel Xeon).", "levels of the glass in our DFT code, once with HSE06 and twice with dielectric-dependent PBE0, 6 runs (102 atoms): 426 to 597 s each on 16 vCPUs (Intel Xeon).", "melt and quench of the insulator on the channel with PET-MAD, 10 runs (296 atoms): 1,291 to 1,696 s each on 16 vCPUs (AMD EPYC, Intel Xeon).", "r²SCAN relaxation of the stack in our DFT code, 10 runs (386 atoms): 593 to 1,835 s each on 16 vCPUs (AMD EPYC, Intel Xeon)."]}